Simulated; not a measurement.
{"formula": "La2FeGa10", "space_group": "I4/mmm", "property": "relaxed structure and formation energy", "method": {"name": "r²SCAN", "program": "dft", "known_error": "On magnetic metals in our tests, it missed measured formation enthalpies by 0.08 eV per atom and volumes by 2% on average. Its competing phases and elements may have used any of our builds. Put on one zero, their energies agreed within 0.13 meV per atom in nine of ten, but about one magnetic run in fifty ended in another state."}, "notes": ["A learned potential took the relaxation's first steps, and DFT finished it. No distortion of lower symmetry was looked for, except any that an order of spins or orbitals brings, so the crystal may be unstable against one.", "The hull is built from a list of measured and predicted phases of these elements, in the same method. Most of those were relaxed by a learned potential and then loosely by DFT, which in a few left the potential's cell as it was.", "In our tests the cohesive energies of 22 transition metals missed by 0.4 eV per atom on average, and a compound carries its elements' errors in proportion.", "The states at the Fermi level are averaged over about 0.1 eV.", "A label such as Ga1 counts that element's sites, in the structure's order.", "The formation energy is relative to double hcp La, ferromagnetic bcc Fe and α-Ga.", "Our list of phases has no other structure of this formula, so none was compared.", "r²SCAN puts the magnetic metals Cr, Fe and Co too low in energy beside many of their compounds, so one that has been made can seem unstable, most of all where that element is among its competing phases. In our tests, the formation energies of CoSb, Co₂P, Zr₂Co, HfCo₂, FeGe, FeSi and Cr₃Si lay about 0.1 to 0.2 eV per atom above measured ones, but those of Pt's alloys with Cr or Fe (CrPt₃, FePt, FePt₃ and Fe₃Pt) lay about as far below.", "r²SCAN can give a metal moments that are too large, or that the real one lacks, and can choose the wrong order."], "structure": {"cell": {"a": 4.37, "c": 26.23}, "sites": [["La", "4e", 0, 0, 0.144], ["Fe", "2a", 0, 0, 0], ["Ga", "4d", 0, 0.5, 0.25], ["Ga", "4e", 0, 0, 0.3027], ["Ga", "4e", 0, 0, 0.3959], ["Ga", "8g", 0, 0.5, 0.0497]], "relaxed_in": "r²SCAN", "before_relaxation": {"source": "a calculated one, made by putting other elements into a structure from the Materials Project or the Crystallography Open Database and relaxing it with the learned potential PET-OMat", "space_group": "I4/mmm", "cell": {"a": 4.314, "c": 27.46}, "sites": [["La", "4e", 0, 0, 0.1395], ["Fe", "2a", 0, 0, 0], ["Ga", "4d", 0, 0.5, 0.25], ["Ga", "4e", 0, 0, 0.3042], ["Ga", "4e", 0, 0, 0.3948], ["Ga", "8g", 0, 0.5, 0.047]]}}, "values": {"formation_energy_eV_per_atom": -0.459, "energy_above_hull_meV_per_atom": 0, "cohesive_energy_eV_per_atom": 3.61, "band_gap_eV": 0.0, "states_at_fermi_level_per_eV_per_atom": 0.24, "unenhanced_sommerfeld_coefficient_mJ_per_K2_per_mol_of_atoms": 0.56, "density_g_per_cm3": 6.83, "volume_Å3_per_atom": 19.27, "magnetic_order": "antiferromagnetic", "kind_of_order_is_decided_in_this_method": true, "net_moment_μB_per_formula_unit": 0.0, "dimensions_of_bonding": 3, "is_polar": false, "nearest_neighbours_Å": {"Ga–Ga": 2.44, "Fe–Ga": 2.54, "La–Ga": 3.26}, "neighbours": {"La": "16 Ga at 3.26 to 3.54 Å", "Fe": "8 Ga at 2.54 Å [cube]", "Ga1": "8 Ga (4 at 2.59 and 4 at 3.09 Å) and 4 La at 3.54 Å [distorted cuboctahedron]", "Ga2": "5 Ga (1 at 2.44 and 4 at 2.59 Å) and 4 La at 3.39 Å", "Ga3": "5 Ga (1 at 2.44 and 4 at 2.61 Å) and 4 La at 3.26 Å", "Ga4": "2 Fe at 2.54 Å, 7 Ga (3 at 2.61 and 4 at 3.09 Å) and 2 La at 3.30 Å"}, "shortest_distances_of_other_pairs_Å": {"La–Fe": 3.78}, "lowest_mixture_of_other_formulas": [{"formula": "LaGa3", "space_group": "C2/m", "share_of_atoms": 0.513, "formation_energy_eV_per_atom": -0.682, "structure_is_by_analogy": true}, {"formula": "FeGa3", "space_group": "P4_2/mnm", "share_of_atoms": 0.308, "formation_energy_eV_per_atom": -0.103, "structure_is_from": "the Materials Project"}, {"formula": "LaGa6", "space_group": "C2/m", "share_of_atoms": 0.179, "formation_energy_eV_per_atom": -0.419, "structure_is_from": "our own calculations"}], "energy_above_that_mixture_meV_per_atom": -3}, "notes_on_the_results": {"notes": ["The relaxed crystal is itself among the listed phases, one built by analogy with a form of La₂NiGa₁₀."]}, "run_times": {"relaxation_and_ground_state": ["r²SCAN single point, 6 runs (13 atoms): from 10 s (49 k-points, spin-polarised) to 28 s (200 k-points, spin-polarised, light settings) on 4 vCPUs (AMD EPYC), summing to 1.8 min.", "r²SCAN single point, 9 runs (spin-polarised): from 12 s (26 atoms, 100 k-points, light settings) to 24 s (26 atoms, 216 k-points) on 16 vCPUs (AMD EPYC), summing to 2.7 min.", "r²SCAN relaxation, 2 runs (spin-polarised): 16 s (13 atoms, 144 k-points, 6 steps) and 32 s (26 atoms, 80 k-points, 5 steps) on 16 vCPUs (AMD EPYC).", "r²SCAN single point with band energies (26 atoms, 216 k-points, bands at 99 k-points, spin-polarised): 70 s on 16 vCPUs (AMD EPYC).", "Together these used 81 vCPU-minutes."]}}